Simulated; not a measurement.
{"formula": "RbAgSe4", "space_group": "P2_12_12_1", "property": "point defect", "of": {"defect": "Ag vacancy"}, "method": {"name": "r²SCAN+rVV10 supercell at one k-point, searched from several starting structures in PBEsol, corrected for its size, and set against HSE06's band edges", "program": "VASP 6.6.1, with our DFT code for the band edges and the permittivity, and pydefect 0.10.1 for the correction"}, "notes": ["Charges from +3 to −1 were calculated, in a supercell of 48 atoms whose images lie 10.6 Å apart. There, at one mean-value k-point, away from Γ, VASP relaxed 15 defect structures with PBEsol, and then, with r²SCAN+rVV10, the best at each charge that the defect held. A relaxation stops, often at its first step in the second functional, once it is predicted to gain under 4 meV more in the first or 8 meV in the second, and that gain is counted. One that runs out of steps may have up to 50 meV left. The size correction (after Kumagai and Oba) uses a static permittivity of 8.6 to 9.8 by axis.", "The remaining notes are on the crystal's structure and ground state.", "r²SCAN+rVV10 puts Cu's and Ag's filled d levels too high, so such a compound's gap is typically 0.6 to 1.1 eV too narrow, and can close."], "caution": "Some of these results are doubtful; see the notes after them.", "values": {"host_band_gap_eV": 1.95, "stable_charges": [1, 0, -1], "transition_levels": [{"charges": "+1/0", "above_valence_band_eV": 0.23, "below_conduction_band_eV": 1.72}, {"charges": "0/-1", "above_valence_band_eV": 0.57, "below_conduction_band_eV": 1.37}], "formation_energy_with_fermi_level_at_valence_band_top_eV": {"+1": 0.55, "0": 0.78, "-1": 1.35}, "formation_energy_with_fermi_level_in_mid_gap_eV": 0.38, "growth_for_these_energies": {"favours_the_defect": "most", "chemical_potentials_from_elements_at_0_K_eV": {"Ag": -0.2}, "in_equilibrium_with": ["solid AgSe₂ (structure by analogy)", "solid Rb₂Se₅ from the Materials Project", "solid RbAg₃Se₂ from the Materials Project"]}, "unpaired_electrons": {"+1": 0, "0": 1, "-1": 0}}, "structure": {"cell": {"a": 5.765, "b": 8.852, "c": 13.274}, "sites": [["Rb", "4a", 0.1654, 0.055, 0.3388], ["Ag", "4a", 0.0353, 0.1349, 0.0661], ["Se", "4a", 0.0873, 0.5799, 0.9227], ["Se", "4a", 0.1301, 0.6825, 0.6153], ["Se", "4a", 0.135, 0.3626, 0.8168], ["Se", "4a", 0.1917, 0.8617, 0.1034]], "relaxed_in": "r²SCAN+rVV10", "starting_structure": "a measured one from the Crystallography Open Database"}, "ground_state": {"method": "r²SCAN+rVV10", "program": "our DFT code", "energy_above_hull_meV_per_atom": 0, "magnetic_order": "none"}, "notes_on_the_results": {"notes": ["From another starting structure this defect rearranged the whole cell, so a lower form exists, its energies are upper limits, and its levels may be wrong.", "Aligned by the mean electrostatic potential, HSE06's valence-band top lies 0.32 eV below r²SCAN+rVV10's, and its conduction-band bottom 0.28 eV above r²SCAN+rVV10's, whose gap is 1.35 eV with the supercell's settings. Unless it is said below, a deep level stays put while those edges move, so its depth changes by that edge's shift.", "At a charge of +1, its 4 nearest Se (at first 2.60 to 2.78 Å away) move by up to 0.3 Å outwards and 0.6 Å inwards. At a charge of 0, with one unpaired electron and 70% of the atoms' spin on six Se, its 4 nearest Se (at first 2.60 to 2.78 Å away) move by up to 0.2 Å outwards and 0.3 Å inwards. At a charge of −1, its 4 nearest Se (at first 2.60 to 2.78 Å away) move by up to 0.1 Å outwards and 0.1 Å inwards.", "The following capture's numbers are only for information, and aren't settled, since its level may in truth be shallow. At a charge of 0 the defect can capture an electron from the conduction-band bottom, which frees 1.37 eV. The atoms then move, by 5.7 amu^½ Å in mass-weighted distance, and give 0.22 eV to phonons, so the emission peaks at 1.15 eV. Of that relaxation, 0.07 eV is the correction for the cell's size, mostly for the ions' polarisation beyond it. The motion and its forces are only those within the cell. By the forces that set off that motion, the phonons' mean energy is 14 meV, and so the Huang–Rhys factor is 16. That makes the band 0.13 eV wide at half its height in the cold, and 0.25 eV at 300 K. The two states' parabolas cross 1.5 eV up, which is the classical barrier to capture without light. Any error in HSE06's gap passes into these energies.", "These numbers aren't settled, and are only for information. With the Fermi level at the valence-band top, the formation energy came out at 1.63 eV at a charge of +3 and 1.28 eV at +2.", "With the Fermi level less than 0.59 eV below the conduction-band bottom its energy is below zero, so it would form until it had pushed the Fermi level back.", "The level (+1/0) lies inside r²SCAN's own valence band, and would leave the gap if it moved with that edge to HSE06's. The depth of the level (0/−1) is nearly all the valence-band top's move to HSE06's and the size correction, so it may in truth be shallow.", "The remark that a lower form exists rests on a run at a charge of −3, beyond the charges that were calculated here. So a further charge may be stable, but that doesn't show a lower form at any of these."], "on_the_method": {"known_error": "This sort of defect wasn't checked systematically, but donors' levels deeper than 0.1 eV were 0.4 eV from measured ones on average, and anion vacancies' 0.6 eV; formation energies were 0.5 eV off for Schottky and Frenkel pairs, nearly all in halides, and a like calculation of neutral oxygen vacancies was 0.8 eV off."}}, "run_times": {"this_property": ["Our DFT code, r²SCAN single point (24 atoms, 16 k-points): 30 s on 4 vCPUs (AMD EPYC).", "Our DFT code, r²SCAN single point (24 atoms, 60 k-points): 22 s on 16 vCPUs (AMD EPYC).", "Our DFT code, r²SCAN single point with band energies, 2 runs (24 atoms, 16 k-points): 21 s (bands at 21 k-points) and 38 s (bands at 43 k-points) on 16 vCPUs (AMD EPYC).", "Our DFT code, r²SCAN single point with band energies, 2 runs (24 atoms): 36 s (16 k-points, bands at 6 k-points) and 49 s (32 k-points, bands at 4 k-points) on 4 vCPUs (AMD EPYC).", "Our DFT code, HSE06 single point with band energies (24 atoms, 16 k-points, bands at 3 k-points): 4.8 min on 32 vCPUs (AMD EPYC).", "Our DFT code, r²SCAN DFPT Γ-point phonons, permittivity and Born charges with their ground state (24 atoms, 36 k-points, further k-points of its own for the field's response): 6.9 min on 16 vCPUs (AMD EPYC).", "pydefect, finite-size charge corrections, 18 runs: 2 to 3 s each on 4 vCPUs (AMD EPYC), summing to 47 s.", "Its runs, timed or not, include those on the perfect crystal, and any on an element, but not those behind its hull of competing phases."]}}